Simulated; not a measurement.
{"material": "amorphous SiO₂/largely crystalline HfO₂ with an oxide layer of Tm, at 3.6×10¹⁴ cations/cm²", "family": "thinner and thicker dipole layers between amorphous silica and largely crystalline hafnia", "design": {"dopant": "Tm", "codopant": null, "share": 50, "cations": 4}, "added_cations_1e14_per_cm2": {"Tm": 3.63}, "method": "Learned potentials made this structure. NEP89 quenched the two films, and PET-MAD relaxed them, and then, with every mass set to 25 u, melted the middle of the stack at 5000 K, held it at 3200 K for 4.5 ps, cooled it to 1400 K in 9 ps and then to 100 K, and relaxed it. r²SCAN in our DFT code at 500 eV (PAW, Γ point, dipole correction) then relaxed it for up to 12 steps, towards 0.12 eV/Å. Atoms tagged 0 stayed where the potentials put them, and those tagged 2 moved as one body. The undoped stacks' and crystalline oxides' values were calculated beforehand in our DFT code, with the same PAW files. A threshold shift is the vacuum step of a blank, which is the same stack with a layer of HfO₂, less this stack's. The learned potential is poor for open 4f shells, so it melted Lu in place of Tm, and only the DFT relaxation tells the two apart. There Tm is trivalent, with its 4f electrons held in the core, so their levels are left out of the gap. The blank's layer has as many cations as this one. What HSE06 adds to the blank is taken from a blank with eight. No cell was tested for whether bonds still join the silica to the hafnia.", "check_against_measurements": "At this dose the method failed its check. With La, Al and Y, mean shifts from the blank were 0.165 V off, where predicting no shift gives 0.166, though the three came out in the measured order. From the stack with no layer, which wasn't the check's zero, they were 0.05 V off. The measured values were interpolated or scaled from other doses, and the other elements and quantities are unchecked at this one. No measured shift was compared for Tm.", "limits": "There is no silicon channel, gate metal or fixed charge, and the layer was put at the interface by hand. The potentials have no explicit long-range electrostatics. PET-MAD's energies favour large dipoles more than r²SCAN's do, so it probably exaggerates differences between layers. The slab's free faces can set its gap. The melt's height is fixed by an assumed volume for each oxide, which the added thickness mostly repeats.", "note": "This is one small glass. Its step scatters from glass to glass by 0.6 to 1.2 V, depending on the layer, so only the mean of many is a prediction. A state's shares are as our DFT code divides it among the atoms, and another division would give other shares.", "caution": "Some of these results are doubtful; see the notes after them.", "zero_of_the_shifts": "The blank only adds HfO₂ to HfO₂, which should shift nothing, yet its vacuum step lies 0.21 ± 0.05 V from that of the stack with no layer, for an unknown cause. So the zero of these shifts is unsure by about that much, and those from the blank were mostly more negative than the measured ones. This layer's mean shift is negative from the blank and positive from the stack with no layer, so the calculation doesn't show which way it moves a threshold.", "threshold_shift_of_all_cells_V": {"mean": -0.012, "standard_error": 0.068, "cells": 128, "mean_from_the_stack_with_no_layer": 0.201}, "r2SCAN": {"vacuum_step_hafnia_less_silica_eV": -1.696, "slab_gap_eV": 3.458, "highest_filled_state_shares": {"O": 0.95, "Si": 0.03, "Hf": 0.0, "Tm": 0.02}, "lowest_empty_state_shares": {"O": 0.48, "Si": 0.0, "Hf": 0.51, "Tm": 0.0}, "threshold_shift_V": 0.737, "largest_force_left_eV_per_angstrom": 0.112, "dopants": {"Tm": {"effective_coordination_number": 4.88, "oxygen_bond_angstrom": 2.201, "share_of_its_oxygens_on_Si": 0.6, "share_of_its_oxygens_on_Hf": 0.47}}, "Si_O_Si_bridges": 42, "oxygens_on_one_Si": 12, "O_O_bonds": 0}, "structure_from_the_learned_potentials": {"cell_angstrom": [10.5, 10.5, 28.0], "elements": "O O O Si O O Si Si O O O O O O Si O O Si Si O O O Si O O Si Si Si Si O O O Si Si O O O O O O O O O Si O Si O O O O O O Si Si Si O Si O Si O Si O O Si O Si Si O O O O O O O Hf O O O Hf O O O Hf O O O O Hf Hf Hf O Hf Hf Hf O Hf Hf O Hf O Hf Hf O O O Hf Hf O O O O O Hf O O O Hf O O O Hf Hf O Hf O Hf Hf O O O O O O O O O Hf O O O O O O O O Tm O O O O O Tm Tm Tm", "tags": "0010101110110011100001100000111101010111100011001100110001111111000011002121222112111212221121211121112122122111121222122221211111122211222212121111111111", "positions_angstrom": [[1.993, 1.491, 8.921], [4.124, 2.274, 7.524], [2.589, 7.074, 11.12], [9.264, 4.665, 6.0], [8.593, 9.095, 10.289], [5.684, 2.677, 5.493], [4.415, 9.65, 9.573], [3.025, 2.931, 13.491], [4.921, 0.485, 10.394], [8.797, 4.752, 7.555], [6.97, 7.416, 11.595], [0.692, 5.602, 9.492], [2.145, 7.383, 7.984], [10.11, 0.345, 8.676], [5.344, 4.231, 9.98], [9.492, 7.592, 12.351], [3.802, 3.618, 9.638], [0.971, 0.713, 7.914], [4.201, 2.12, 5.918], [4.209, 0.537, 5.556], [8.827, 8.846, 6.01], [4.112, 2.093, 12.55], [8.653, 10.381, 9.298], [0.707, 1.694, 6.631], [6.186, 9.282, 5.989], [2.077, 8.446, 6.752], [9.853, 7.606, 6.319], [4.667, 9.713, 6.377], [1.285, 9.408, 14.018], [4.691, 7.167, 12.772], [6.198, 3.104, 10.808], [6.438, 4.581, 8.825], [0.854, 7.152, 8.949], [7.412, 2.087, 11.285], [7.365, 2.613, 7.624], [1.55, 3.09, 12.864], [4.688, 10.034, 7.966], [0.661, 8.285, 10.076], [10.393, 4.715, 11.662], [8.797, 6.37, 10.167], [1.549, 9.248, 12.405], [10.065, 7.369, 7.946], [2.804, 2.816, 5.345], [7.881, 3.848, 8.541], [2.874, 9.534, 10.068], [4.924, 0.777, 11.988], [1.689, 9.894, 7.356], [1.978, 3.761, 7.622], [8.909, 3.773, 9.787], [5.07, 5.612, 10.761], [3.549, 8.567, 6.076], [7.71, 10.076, 8.013], [1.986, 8.547, 11.019], [9.791, 5.104, 10.25], [2.926, 2.761, 8.491], [8.186, 3.61, 5.327], [1.425, 3.113, 6.237], [5.101, 8.276, 10.124], [8.475, 7.672, 11.097], [3.016, 2.241, 14.966], [5.379, 7.157, 11.329], [4.597, 10.013, 12.873], [6.497, 1.161, 12.332], [10.199, 6.959, 13.687], [9.304, 6.249, 5.583], [7.235, 2.443, 6.001], [7.643, 9.903, 6.402], [7.726, 0.898, 5.711], [8.056, 1.155, 10.141], [8.313, 2.816, 12.371], [0.268, 4.088, 5.666], [0.856, 7.983, 5.768], [8.306, 4.839, 22.621], [7.329, 8.359, 18.362], [1.762, 3.087, 22.245], [7.042, 1.433, 18.909], [8.304, 1.34, 22.616], [0.29, 10.088, 20.859], [9.677, 8.337, 21.146], [1.314, 0.075, 17.058], [1.779, 8.114, 18.478], [0.288, 3.089, 20.857], [4.625, 9.676, 14.831], [7.431, 0.097, 16.848], [9.338, 4.878, 19.129], [3.013, 10.094, 20.661], [4.501, 7.987, 19.018], [1.763, 10.088, 22.247], [1.763, 6.586, 22.24], [7.013, 6.587, 22.248], [1.717, 2.652, 17.661], [3.444, 3.143, 18.533], [4.429, 8.339, 21.143], [1.097, 9.856, 18.789], [3.057, 8.34, 22.613], [8.292, 10.246, 18.549], [7.967, 4.988, 15.753], [3.59, 4.47, 13.47], [7.01, 3.087, 22.245], [6.172, 4.807, 14.823], [7.158, 3.382, 18.718], [0.093, 4.168, 17.538], [0.614, 1.338, 22.673], [5.465, 3.086, 17.559], [3.057, 4.837, 22.611], [9.676, 1.338, 21.145], [1.334, 1.627, 15.813], [5.866, 8.341, 22.673], [5.539, 3.086, 20.855], [8.425, 3.495, 17.294], [7.042, 5.955, 17.487], [0.747, 0.405, 14.339], [5.7, 0.992, 17.252], [3.015, 6.589, 20.657], [5.65, 8.023, 15.259], [5.541, 6.589, 20.858], [4.424, 1.337, 21.145], [0.616, 4.84, 22.671], [1.047, 6.078, 13.535], [8.264, 10.088, 20.662], [7.012, 10.088, 22.245], [9.675, 4.838, 21.146], [8.307, 8.338, 22.619], [5.594, 7.879, 17.355], [0.616, 8.335, 22.672], [3.005, 6.589, 18.497], [8.668, 6.745, 18.433], [4.068, 6.56, 16.769], [8.246, 3.267, 14.831], [9.761, 8.616, 18.94], [5.526, 1.129, 15.203], [8.263, 6.588, 20.663], [0.291, 6.587, 20.851], [5.865, 4.838, 22.67], [4.204, 1.37, 18.96], [1.674, 5.106, 18.237], [4.428, 4.837, 21.141], [5.863, 1.337, 22.672], [3.01, 3.083, 20.658], [3.056, 1.339, 22.621], [4.267, 4.886, 19.1], [8.261, 3.091, 20.661], [9.903, 0.884, 18.978], [5.543, 10.089, 20.852], [0.24, 3.328, 15.649], [2.058, 5.253, 11.953], [4.746, 9.75, 16.962], [0.166, 8.299, 14.504], [9.661, 5.92, 16.867], [2.719, 9.197, 14.787], [9.112, 5.836, 14.265], [4.566, 6.143, 14.574], [9.968, 3.699, 13.507], [6.454, 2.73, 14.043]]}, "structure_after_r2SCAN": {"cell_angstrom": [10.5, 10.5, 28.0], "elements": "O O O Si O O Si Si O O O O O O Si O O Si Si O O O Si O O Si Si Si Si O O O Si Si O O O O O O O O O Si O Si O O O O O O Si Si Si O Si O Si O Si O O Si O Si Si O O O O O O O Hf O O O Hf O O O Hf O O O O Hf Hf Hf O Hf Hf Hf O Hf Hf O Hf O Hf Hf O O O Hf Hf O O O O O Hf O O O Hf O O O Hf Hf O Hf O Hf Hf O O O O O O O O O Hf O O O O O O O O Tm O O O O O Tm Tm Tm", "tags": "0010101110110011100001100000111101010111100011001100110001111111000011002121222112111212221121211121112122122111121222122221211111122211222212121111111111", "positions_angstrom": [[1.993, 1.491, 8.921], [4.124, 2.274, 7.524], [2.637, 7.027, 11.042], [9.264, 4.665, 6.0], [8.616, 9.06, 10.286], [5.684, 2.677, 5.493], [4.459, 9.615, 9.559], [3.176, 2.841, 13.499], [5.024, 0.422, 10.373], [8.797, 4.752, 7.555], [7.0, 7.384, 11.596], [0.705, 5.585, 9.425], [2.145, 7.383, 7.984], [10.11, 0.345, 8.676], [5.363, 4.208, 9.959], [9.526, 7.59, 12.394], [3.807, 3.61, 9.646], [0.971, 0.713, 7.914], [4.201, 2.12, 5.918], [4.209, 0.537, 5.556], [8.827, 8.846, 6.01], [4.129, 1.962, 12.484], [8.667, 10.356, 9.297], [0.707, 1.694, 6.631], [6.186, 9.282, 5.989], [2.077, 8.446, 6.752], [9.853, 7.606, 6.319], [4.667, 9.713, 6.377], [1.444, 9.318, 14.028], [4.704, 7.109, 12.746], [6.238, 3.078, 10.758], [6.443, 4.598, 8.808], [0.854, 7.152, 8.949], [7.468, 2.099, 11.264], [7.365, 2.613, 7.624], [1.689, 3.044, 12.924], [4.688, 10.034, 7.966], [0.687, 8.274, 10.092], [10.558, 4.58, 11.584], [8.866, 6.322, 10.24], [1.658, 9.174, 12.411], [10.065, 7.369, 7.946], [2.804, 2.816, 5.345], [7.881, 3.848, 8.541], [2.923, 9.516, 10.068], [5.029, 0.706, 11.965], [1.689, 9.894, 7.356], [1.978, 3.761, 7.622], [8.922, 3.754, 9.776], [5.084, 5.571, 10.769], [3.549, 8.567, 6.076], [7.71, 10.076, 8.013], [2.043, 8.506, 10.997], [9.862, 5.053, 10.238], [2.926, 2.761, 8.491], [8.186, 3.61, 5.327], [1.425, 3.113, 6.237], [5.133, 8.221, 10.086], [8.517, 7.648, 11.122], [3.195, 2.138, 14.972], [5.409, 7.128, 11.307], [4.774, 9.913, 12.833], [6.577, 1.164, 12.315], [10.325, 6.905, 13.654], [9.304, 6.249, 5.583], [7.235, 2.443, 6.001], [7.643, 9.903, 6.402], [7.726, 0.898, 5.711], [8.113, 1.139, 10.152], [8.346, 2.854, 12.371], [0.268, 4.088, 5.666], [0.856, 7.983, 5.768], [8.657, 4.793, 22.566], [7.685, 8.365, 18.272], [2.113, 3.04, 22.19], [7.269, 1.298, 18.902], [8.655, 1.294, 22.561], [0.641, 10.042, 20.804], [10.028, 8.291, 21.091], [1.57, -0.045, 17.004], [2.149, 8.034, 18.458], [0.639, 3.043, 20.802], [4.814, 9.579, 14.78], [7.774, 0.132, 16.762], [9.891, 4.959, 19.093], [3.364, 10.048, 20.606], [4.89, 7.906, 18.955], [2.114, 10.042, 22.192], [2.114, 6.54, 22.185], [7.364, 6.541, 22.193], [1.924, 2.514, 17.677], [3.69, 3.096, 18.46], [4.78, 8.293, 21.088], [1.442, 9.773, 18.749], [3.408, 8.293, 22.558], [8.618, 10.221, 18.478], [8.209, 4.909, 15.791], [3.805, 4.354, 13.48], [7.36, 3.041, 22.19], [6.432, 4.766, 14.82], [7.274, 3.224, 18.742], [0.435, 4.128, 17.516], [0.965, 1.292, 22.618], [5.727, 2.979, 17.435], [3.408, 4.791, 22.556], [10.027, 1.292, 21.09], [1.506, 1.543, 15.802], [6.216, 8.295, 22.618], [5.89, 3.04, 20.8], [8.647, 3.53, 17.442], [7.344, 6.021, 17.416], [0.901, 0.314, 14.354], [5.983, 0.885, 17.14], [3.366, 6.543, 20.602], [5.898, 7.957, 15.174], [5.892, 6.543, 20.804], [4.775, 1.291, 21.09], [0.967, 4.794, 22.616], [1.154, 6.012, 13.42], [8.615, 10.042, 20.607], [7.363, 10.042, 22.19], [10.026, 4.792, 21.091], [8.658, 8.292, 22.564], [5.958, 7.803, 17.276], [0.967, 8.289, 22.616], [3.388, 6.52, 18.45], [9.024, 6.723, 18.371], [4.416, 6.485, 16.727], [8.459, 3.16, 14.898], [10.11, 8.56, 18.889], [5.72, 1.015, 15.13], [8.614, 6.542, 20.608], [0.642, 6.541, 20.796], [6.215, 4.791, 22.615], [4.472, 1.348, 18.918], [2.156, 4.963, 18.069], [4.779, 4.791, 21.086], [6.214, 1.291, 22.616], [3.361, 3.037, 20.603], [3.406, 1.293, 22.566], [4.663, 4.791, 19.05], [8.612, 3.045, 20.606], [10.219, 0.849, 18.942], [5.894, 10.043, 20.797], [0.454, 3.277, 15.644], [2.249, 5.173, 11.888], [5.036, 9.662, 16.915], [0.33, 8.202, 14.518], [9.955, 5.866, 16.798], [2.897, 9.1, 14.761], [9.278, 5.747, 14.241], [4.795, 6.064, 14.556], [10.131, 3.664, 13.491], [6.678, 2.703, 14.04]]}, "notes_on_the_results": {"known_limit": "Where our DFT code holds a lanthanide's 4f shell in the core, it uses pslibrary's PAW files with an added f projector. That projector was set by agreement with VASP, so a repeat in VASP isn't wholly independent. "}, "run_times": ["melt and quench of 2 cells with the learned potential PET-MAD, 64 runs (154 atoms): 1,906 to 5,126 s each on 4 vCPUs (AMD EPYC, Intel Xeon).", "r²SCAN relaxation in our DFT code, 128 runs (154 atoms): 114 to 823 s each on 16 vCPUs (AMD EPYC, Intel Xeon).", "HSE06 single point in our DFT code, 4 runs (154 atoms): 477 to 564 s each on 16 vCPUs (AMD EPYC)."]}